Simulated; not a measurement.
{"formula": "La4ZnIn3", "space_group": "P4/mmm", "property": "plasma frequency and Fermi velocity", "method": {"name": "r²SCAN", "program": "The DFT code and BoltzTraP2 26.3.1", "known_error": "In our tests on 28 metals, its plasma frequencies missed the measured ones by 13% in the median and were mostly too high, most of all in the magnets Fe and FeSn, at 1.7 and 2.6 times the measured."}, "notes": ["BoltzTraP2 interpolated the bands from 225 irreducible k-points. The sums over the Fermi surface are at 300 K, without spin–orbit coupling. The plasma frequency is Drude's, unscreened. All electrons are taken to have one mean free path λ, which isn't calculated. Correlations that make electrons heavier are left out."], "values": {"plasma_frequency_eV": 3.08, "rms_fermi_velocity_1e5_m_per_s": 4.07, "resistivity_times_mean_free_path_1e-16_ohm_m2": 26.6, "lowest_plasma_frequency_eV": 3.06, "highest_plasma_frequency_eV": 3.09, "resistivity_times_mean_free_path_along_best_axis_1e-16_ohm_m2": 26.1, "resistivity_times_mean_free_path_along_worst_axis_1e-16_ohm_m2": 27.6}, "structure": {"cell": {"a": 3.839, "c": 16.189}, "sites": [["La", "2g", 0, 0, 0.1095], ["La", "2g", 0, 0, 0.3698], ["Zn", "1c", 0.5, 0.5, 0], ["In", "1d", 0.5, 0.5, 0.5], ["In", "2h", 0.5, 0.5, 0.2378]], "relaxed_in": "r²SCAN", "starting_structure": "a calculated one from the Alexandria database"}, "ground_state": {"method": "r²SCAN", "program": "dft", "energy_above_hull_meV_per_atom": 18, "magnetic_order": "none"}, "notes_on_the_results": {"notes": ["The plasma frequency is 3.09 eV in the ab plane and 3.06 along c, with a root mean square of 3.08. On their own k-mesh, these sums have 0.65 states per eV and atom at the Fermi level.", "The resistivity times λ is 26.1 × 10⁻¹⁶ Ω m² in the ab plane and 27.6 along c, with a harmonic mean of 26.6."]}, "run_times": {"this_property": ["r²SCAN single point with band energies, 2 runs (8 atoms, 196 k-points): 17 s (bands at 44 k-points) and 20 s (bands at 98 k-points) on 4 vCPUs (AMD EPYC).", "r²SCAN single point with band energies, 3 runs (8 atoms, 196 k-points): from 16 s (bands at 320 k-points) to 19 s (bands at 225 k-points) on 16 vCPUs (AMD EPYC), summing to 54 s.", "BoltzTraP2, band interpolation and Boltzmann transport, 3 runs (8 atoms): from 9 s (10 bands, 44 irreducible k-points) to 14 s (10 bands, 98 irreducible k-points) on 4 vCPUs (AMD EPYC), summing to 35 s.", "Together these used 19 vCPU-minutes."]}}